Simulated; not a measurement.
{"formula": "Ag5Au2Zn12", "space_group": "C2/m", "property": "relaxed structure and formation energy", "method": {"name": "r²SCAN", "program": "dft", "known_error": "On alloys and other crystals with few anions or none in our tests, it missed measured formation enthalpies by 0.05 eV per atom and volumes by 1.5% on average. Its competing phases and elements may have used any of our builds. Put on one zero, their energies agreed within 0.13 meV per atom in nine of ten, but about one magnetic run in fifty ended in another state."}, "notes": ["A learned potential took the relaxation's first steps, and DFT finished it. No distortion of lower symmetry was looked for, except any that an order of spins or orbitals brings, so the crystal may be unstable against one.", "The values with spin–orbit coupling rest on a further run, with no atom moved. All the others leave it out.", "The hull is built from a list of measured and predicted phases of these elements, in the same method. Most of those were relaxed by a learned potential and then loosely by DFT, which in a few left the potential's cell as it was.", "In our tests the cohesive energies of 22 transition metals missed by 0.4 eV per atom on average, and a compound carries its elements' errors in proportion.", "The states at the Fermi level are averaged over about 0.1 eV.", "A label such as Ag1 counts that element's sites, in the structure's order.", "The formation energy is relative to fcc Ag, fcc Au and hcp Zn.", "Our list of phases has no other structure of this formula, so none was compared."], "values": {"formation_energy_eV_per_atom": -0.056, "energy_above_hull_meV_per_atom": 50, "cohesive_energy_eV_per_atom": 2.1, "band_gap_eV": 0.0, "states_at_fermi_level_per_eV_per_atom": 0.23, "unenhanced_sommerfeld_coefficient_mJ_per_K2_per_mol_of_atoms": 0.54, "density_g_per_cm3": 9.56, "volume_Å3_per_atom": 15.7, "magnetic_order": "none", "formation_energy_with_spin_orbit_eV_per_atom": -0.061, "band_gap_with_spin_orbit_eV": 0.0, "states_at_fermi_level_with_spin_orbit_per_eV_per_atom": 0.23, "dimensions_of_bonding": 3, "is_polar": false, "nearest_neighbours_Å": {"Au–Zn": 2.61, "Zn–Zn": 2.64, "Ag–Zn": 2.66}, "neighbours": {"Ag1": "6 Zn (4 at 2.67 and 2 at 2.74 Å) and 2 Ag at 2.91 Å", "Ag2": "10 Zn at 2.75 to 2.84 Å and 2 Ag at 2.91 and 2.98 Å", "Ag3": "9 Zn at 2.66 to 3.09 Å, 2 Au at 2.95 Å and 1 Ag at 2.98 Å", "Au": "8 Zn at 2.61 to 2.69 Å and 2 Ag at 2.95 Å", "Zn1": "2 Au at 2.64 Å, 3 Ag (1 at 2.72, 1 at 2.74 and 1 at 2.75 Å) and 5 Zn (2 at 2.76, 2 at 2.84 and 1 at 2.94 Å)", "Zn2": "7 Zn at 2.64 to 2.86 Å, 2 Au at 2.69 Å and 3 Ag (1 at 2.75, 1 at 2.76 and 1 at 3.09 Å) [cuboctahedron]", "Zn3": "6 Zn at 2.65 to 2.88 Å, 1 Au at 2.65 Å and 4 Ag at 2.67 to 2.84 Å", "Zn4": "1 Au at 2.61 Å, 5 Zn at 2.65 to 2.98 Å and 4 Ag at 2.66 to 2.81 Å"}, "shortest_distances_of_other_pairs_Å": {"Au–Au": 3.84}, "lowest_mixture_of_other_formulas": [{"formula": "Ag6Zn7", "space_group": "R-3m", "share_of_atoms": 0.547, "formation_energy_eV_per_atom": -0.052, "structure_is_from": "Alexandria"}, {"formula": "AuZn3", "space_group": "Pm-3n", "share_of_atoms": 0.421, "formation_energy_eV_per_atom": -0.18, "structure_is_from": "the Materials Project"}, {"formula": "AgZn2", "space_group": "Fd-3m", "share_of_atoms": 0.032, "formation_energy_eV_per_atom": -0.048, "structure_is_by_analogy": true}], "energy_above_that_mixture_meV_per_atom": 50}, "structure": {"cell": {"a": 12.25, "b": 8.222, "c": 5.925, "beta": 91.66}, "sites": [["Ag", "2a", 0, 0, 0], ["Ag", "4i", 0.2372, 0, 0.0335], ["Ag", "4i", 0.3213, 0, 0.5662], ["Au", "4h", 0, 0.2664, 0.5], ["Zn", "4i", 0.1104, 0, 0.4091], ["Zn", "4i", 0.4511, 0, 0.1953], ["Zn", "8j", 0.1051, 0.2729, 0.1148], ["Zn", "8j", 0.1884, 0.2311, 0.7114]], "relaxed_in": "r²SCAN", "before_relaxation": {"source": "a calculated one from the Alexandria database", "space_group": "C2/m", "cell": {"a": 12.32, "b": 8.333, "c": 6.074, "beta": 91.35}, "sites": [["Ag", "2a", 0, 0, 0], ["Ag", "4i", 0.2384, 0, 0.0343], ["Ag", "4i", 0.3219, 0, 0.5641], ["Au", "4h", 0, 0.2674, 0.5], ["Zn", "4i", 0.1099, 0, 0.4073], ["Zn", "4i", 0.4522, 0, 0.1965], ["Zn", "8j", 0.1057, 0.2726, 0.1164], ["Zn", "8j", 0.1871, 0.2281, 0.713]]}}, "notes_on_the_results": {"notes": ["No lower state came from starting with parallel spins."]}, "run_times": {"relaxation_and_ground_state": ["The learned potential PET-MAD, first guess at the structure, which DFT may not use (19 atoms): 13 s on 4 vCPUs (Intel Xeon).", "r²SCAN single point (19 atoms, 30 k-points, spin-polarised): 30 s on 4 vCPUs (Intel Xeon).", "r²SCAN single point, 4 runs (19 atoms): from 14 s (120 k-points, light settings) to 32 s (288 k-points) on 16 vCPUs (Intel Xeon), summing to 88 s.", "r²SCAN relaxation, 2 runs (19 atoms, 6 steps): 38 s (120 k-points) and 48 s (288 k-points) on 16 vCPUs (Intel Xeon).", "r²SCAN single point with band energies (19 atoms, 180 k-points, bands at 205 k-points): 61 s on 16 vCPUs (Intel Xeon).", "r²SCAN single point with density of states (19 atoms, 64 k-points, 512-point k-mesh for the density of states): 25 s on 16 vCPUs (Intel Xeon).", "r²SCAN+SOC single point with density of states (19 atoms, 64 k-points, 512-point k-mesh for the density of states): 2.5 min on 16 vCPUs (Intel Xeon).", "Together these used 1.9 vCPU-hours."]}}